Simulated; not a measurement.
{"formula": "Ga2TeS2", "space_group": "Cc", "property": "point defect", "of": {"defect": "Te on S's site", "site": ["S", "4a", 0.0313, 0.4126, 0.1149]}, "method": {"name": "r²SCAN+rVV10 supercell at one k-point, searched from several starting structures in PBEsol, corrected for its size, and set against HSE06's band edges", "program": "VASP 6.6.1, with our DFT code for the band edges and the permittivity, and pydefect 0.10.1 for the correction", "known_error": "This sort of defect wasn't checked systematically, but donors' levels deeper than 0.1 eV were 0.4 eV from measured ones on average, and anion vacancies' 0.6 eV, and localised holes were up to 0.8 eV too deep; formation energies were 0.5 eV off for Schottky and Frenkel pairs, nearly all in halides, and a like calculation of neutral oxygen vacancies was 0.8 eV off."}, "notes": ["Charges from +2 to −2 were calculated, in a supercell of 50 atoms whose images lie 10.5 Å apart. There, at one mean-value k-point, away from Γ, VASP relaxed 18 defect structures with PBEsol, and then, with r²SCAN+rVV10, the best at each charge that the defect held. A relaxation stops, often at its first step in the second functional, once it is predicted to gain under 4 meV more in the first or 8 meV in the second, and that gain is counted. One that runs out of steps may have up to 50 meV left. The size correction (after Kumagai and Oba) uses a static permittivity of 9.4 to 14.1 by axis. Of two sites it is on the one that is lowest at a charge of 0, by 0.09 eV in PBEsol. Its other charges were started only there, and on another site its levels may differ.", "The remaining notes are on the crystal's structure and ground state.", "The gap in r²SCAN+rVV10 is typically 20 to 30% too narrow, by our tests.", "With spin–orbit coupling a gap in r²SCAN+rVV10 is usually too narrow, so it needn't be nearer the real one than the gap without."], "caution": "Some of these results are doubtful; see the notes after them.", "values": {"host_band_gap_eV": 2.53, "stable_charges": [1, 0, -2], "transition_levels": [{"charges": "+1/0", "above_valence_band_eV": 0.02, "below_conduction_band_eV": 2.51}, {"charges": "0/-2", "above_valence_band_eV": 2.49, "below_conduction_band_eV": 0.03}], "formation_energy_with_fermi_level_at_valence_band_top_eV": {"+1": 0.07, "0": 0.09, "-1": 2.88, "-2": 5.07}, "formation_energy_with_fermi_level_in_mid_gap_eV": 0.09, "growth_for_these_energies": {"favours_the_defect": "most", "chemical_potentials_from_elements_at_0_K_eV": {"Te": 0.0, "S": -0.72}, "in_equilibrium_with": ["the phases into which the crystal would decompose, in its place", "solid Ga₂S₃ from the Materials Project", "solid Ga₂Te₃ from the Materials Project"]}, "unpaired_electrons": {"+1": 1, "0": 0, "-2": 0}, "capture_of_a_carrier": {"charge_before": -2, "captures": "hole", "zero_phonon_line_eV": 2.19, "relaxation_energy_eV": 0.35, "mean_phonon_energy_meV": 23, "huang_rhys_factor": 15.6, "classical_barrier_to_nonradiative_capture_eV": 2.41, "emission_peak_if_radiative_eV": 1.84, "emission_width_at_300_K_eV": 0.33}}, "structure": {"cell": {"a": 11.956, "b": 6.483, "c": 7.385, "beta": 119.77}, "sites": [["Ga", "4a", 0, 0.0707, 0], ["Ga", "4a", 0.1481, 0.4065, 0.4809], ["Te", "4a", 0.3529, 0.3598, 0.0979], ["S", "4a", 0.0313, 0.4126, 0.1149], ["S", "4a", 0.1877, 0.0886, 0.6061]], "relaxed_in": "r²SCAN+rVV10", "starting_structure": "a calculated one from the Open Quantum Materials Database"}, "ground_state": {"method": "r²SCAN+rVV10", "program": "our DFT code", "energy_above_hull_meV_per_atom": 58, "magnetic_order": "none"}, "notes_on_the_results": {"notes": ["Aligned by the mean electrostatic potential, HSE06's valence-band top lies 0.32 eV below r²SCAN+rVV10's, and its conduction-band bottom 0.24 eV above r²SCAN+rVV10's, whose gap is 1.97 eV with the supercell's settings. These values leave out spin–orbit coupling, which narrows the ground state's gap by 0.11 eV. Unless it is said below, a deep level stays put while those edges move, so its depth changes by that edge's shift.", "At the level (+1/0) the hole is localised on a pair of Te that were 3.39 Å apart, though it is at the point of spreading. Its energy is taken from the orbital that it empties, in the distorted cell with that orbital filled, since r²SCAN would spread it out, and moves with the valence-band top from r²SCAN to HSE06. In our tests holes that spread this far over their neighbours came out 0.2 to 0.3 eV too deep in a cell of the usual size. The level (0/−2) takes more than one electron at once (negative U), and there the charge −1 lies 0.31 eV higher.", "At a charge of 0, it has 3 Ga at 2.59 to 2.66 Å, where S had 3 Ga at 2.34 to 2.38 Å, and lies 0.3 Å off the site. At a charge of −2, it has 2 Ga at 2.53 Å, where S had 3 Ga at 2.34 to 2.38 Å (of which 1 Ga is now 4.19 Å away), and one Ga atom has moved 2.0 Å away from the defect's site. At a charge of +1 the defect has the localised hole. It is shared by two Te, which close from 3.39 to 3.26 Å and hold 29% and 20% of its orbital.", "These energies put the crystal 40 meV per atom above its competing phases of other formulas, so it is taken as level with them, which narrows the chemical potentials' range or fixes them.", "At a charge of −2 the defect can capture a hole from the valence-band top, which frees 2.19 eV. The atoms then move, by 3.2 amu^½ Å in mass-weighted distance, and give 0.35 eV to phonons, so the emission peaks at 1.84 eV. Of that relaxation, 0.08 eV is the correction for the cell's size, mostly for the ions' polarisation beyond it. The motion and its forces are only those within the cell. By the forces that set off that motion, the phonons' mean energy is 23 meV, and so the Huang–Rhys factor is 16. That makes the band 0.21 eV wide at half its height in the cold, and 0.33 eV at 300 K. The two states' parabolas cross 2.4 eV up, which is the classical barrier to capture without light. Any error in HSE06's gap passes into these energies. This capture is at the level (−1/−2), 2.19 eV above the valence-band top and 0.34 eV below the conduction-band bottom. That isn't among the levels above, since the state at a charge of −1 misses being stable by 0.31 eV where it comes nearest. In that state, with one unpaired electron and 40% of the atoms' spin on one Ga, it has 2 Ga at 2.53 Å, where S had 3 Ga at 2.34 to 2.38 Å (of which 1 Ga is now 3.93 Å away), and one Ga atom has moved 1.7 Å away from the defect's site. Stiff modes rule the phonons' mean energy, so the Huang–Rhys factor is a lower bound. In our tests in GaN, this method's emission peaks were 0.15 to 0.9 eV too low.", "At a charge of −2 at least one starting structure didn't settle, or rearranged the whole cell, and is left out. That near the conduction-band bottom, and at so high a charge, (0/−2) may not lie in the gap at all, given the error of the correction for the cell's size.", "The level (0/−2) lies inside r²SCAN's own conduction band, and would leave the gap if it moved with that edge to HSE06's. At a charge of +1 the hole is no deeper than so loose a carrier can come out too deep, so it may not be localised at all. The level (+1/0) lies so near the valence-band top that the charge +1 may not be stable. An electron that might trap itself beside it wasn't sought. Only the nearest neighbours are listed, so longer bonds may be left out. HSE06 often makes so wide a gap too narrow, by a few tenths of an eV or, in the widest, by over 2 eV, so levels may lie further from one edge or both than is given, and one just inside the true gap may be missed. The edges' error also passes into the formation energies of charged states, and of those with a shallow or localised carrier.", "The remaining notes are on the crystal's structure and ground state.", "The crystal lies 58 meV per atom above another structure of this formula, one from the Materials Project in space group I4_1md."]}, "run_times": {"this_property": ["Our DFT code, r²SCAN single point, 2 runs (10 atoms): 8 s (36 k-points) and 23 s (180 k-points) on 4 vCPUs (AMD EPYC).", "Our DFT code, r²SCAN single point with band energies (10 atoms, 36 k-points, bands at 90 k-points): 10 s on 16 vCPUs (AMD EPYC).", "Our DFT code, r²SCAN single point with band energies, 3 runs (10 atoms): from 8 s (36 k-points, bands at 5 k-points) to 23 s (100 k-points, bands at 4 k-points) on 4 vCPUs, summing to 42 s.", "Our DFT code, HSE06 single point with band energies (10 atoms, 36 k-points, bands at 1 k-point): 84 s on 16 vCPUs (Intel Xeon).", "Our DFT code, r²SCAN DFPT Γ-point phonons, permittivity and Born charges with their ground state (10 atoms, 60 k-points, further k-points of its own for the field's response): 44 s on 16 vCPUs (AMD EPYC).", "pydefect, finite-size charge corrections, 22 runs: 2 to 4 s each on 4 vCPUs, summing to 58 s.", "Its runs, timed or not, include those on the perfect crystal, and any on an element, but not those behind its hull of competing phases."]}}